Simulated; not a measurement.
{"formula": "NaAmO2", "space_group": "I4_1/amd", "property": "optical response and colour of a metal", "method": {"name": "r²SCAN", "program": "dft", "known_error": "In our tests on 21 metals, its reflectance near 633 nm missed the measured one by 4 percentage points in the median, but by 19 to 28 in copper, TiN and AuAl₂, and in an earlier test by 38 in VN."}, "notes": ["The spectrum is that of independent particles, without local fields or spin–orbit coupling. The free electrons' damping isn't calculated, but taken as 0.1 eV. The transitions between bands are smeared by 0.1 eV, and their lifetimes, which would smooth peaks and dips, are left out.", "A reflectance is a flat surface's at normal incidence, and the colour is that of its mirror reflection in daylight. They and ε are means over polarisations. The film is free-standing and has that mean ε, and the sunlight is AM1.5G. The sphere is far smaller than the wavelength, and a value for a range is a mean over photon energy. The dip is the lowest clear local minimum from 390 to 750 nm, and its place is only rough.", "These are the figures of the magnetic order that is given, and can change much with that order. The plasma energy and colour can be far off if the moments are false. Correlation, which makes the electrons of a narrow f band heavier, is left out, so the real plasma energies are probably lower. r²SCAN misplaces the f levels of Am, so the transitions from or to them are unreliable.", "The lowest plasmon is taken as the first energy at which ε₁ rises through zero with an ε₂ under 2, or under 5 if that zero is sharp. The strongest peak of energy loss can lie far higher.", "The remaining notes are on the crystal's structure and ground state.", "Nearly all the compounds of Am from which the hull is built are copies of like elements' compounds, so a missing competing phase is likelier than usual.", "A partly filled 5f shell has several states in r²SCAN, and a calculation can end in one that is up to 0.1 eV per atom above the lowest, with another gap and another ranking of the magnetic orders. In our tests against measurement, r²SCAN bound trivalent americium too weakly, by about 0.8 eV for each Am atom, and tetravalent by 0.4. So it can make americium divalent where it really isn't.", "The ground state's moments on americium are the spins alone, without the orbital moments that spin–orbit coupling brings. In trivalent americium, the usual kind, the orbital moment cancels the spin, so americium may really have no moment.", "r²SCAN can give a metal moments that are too large, or that the real one lacks, and can choose the wrong order."], "caution": "The crystal's structure or ground state is in some doubt; see the notes after the results.", "structure": {"origin_choice": 2, "cell": {"a": 4.725, "c": 10.575}, "sites": [["Na", "4a", 0, 0.75, 0.125], ["Am", "4b", 0, 0.25, 0.375], ["O", "8e", 0, 0.25, 0.1533]], "relaxed_in": "r²SCAN", "starting_structure": "a guess, made by putting other elements into another crystal's structure, with its cell estimated from like compounds, by learned potentials and a fit to DFT's volumes"}, "values": {"unscreened_plasma_energy_of_free_electrons_eV": 1.96, "least_unscreened_plasma_energy_over_polarisations_eV": 1.09, "polarisation_of_plasmon_and_onset": "across c", "lowest_plasmon_eV": 1.53, "interband_onset_eV": null, "width_of_clear_window_above_plasmon_eV": 1.76, "reflectance_percent": {"450 nm": 11, "550 nm": 7, "633 nm": 3, "650 nm": 2}, "permittivity_at_633_nm": {"ε1": 2.0, "ε2": 0.08}, "dip_in_reflectance": {"wavelength_nm": 680, "reflectance_percent": 0}, "interband_ε2": {"0.5 eV": 9.6, "0.75 eV": 9.5, "1 eV": 2.8, "1.25 eV": 3.3, "1.5 eV": 1.7, "2 eV": 0.05, "3 eV": 0.65, "5 eV": 1.5}, "colour_CIELAB": {"L*": 31, "a*": -6, "b*": -14, "C*": 15}, "sunlight_absorbed_by_an_opaque_piece_percent": 77, "daylight_through_a_10_nm_film_percent": 96, "width_of_hyperbolic_range_eV": 0.0, "absorption_of_a_small_sphere_in_water_um2_per_um3": {"400 to 700 nm": 2.1, "700 to 1350 nm": 21}, "mean_interband_ε2_from_800_to_2500_nm": 5.2}, "ground_state": {"method": "r²SCAN", "program": "dft", "energy_above_hull_meV_per_atom": 0, "magnetic_order": "ferromagnetic"}, "notes_on_the_results": {"notes": ["The free electrons' plasma energy is 1.96 eV (2.3 across c and 1.1 along c). The plasmon is given for light polarised across c, where the crystal conducts best. With the transitions between bands, the lowest plasmon lies at 1.53 eV, where that polarisation's ε₁ rises through zero and ε₂, with the free electrons' part, is 0.76. By axis, the lowest plasmons are: 1.53 eV across c and 1.03 eV (a zero at 0.26 eV is too damped) along c.", "Up to 8 eV, the mean ε₂ of the transitions between bands has a local peak of 3.7 at 4.0 eV. For light polarised across c, the ε₂ of the transitions between bands is already over 1 at 0.3 eV, the lowest energy that is looked at, so no onset is given. But it falls under 1 higher up. Counting only energies below 5 eV, it stays there longest from 1.40 eV, and that stretch ends at 3.30 eV. It stays under 1 from the plasmon up to 3.30 eV, which is a clear window of 1.76 eV.", "Between 0.5 and 5 eV, a small sphere of it in water absorbs with its most prominent peak at 1.32 eV, where its cross-section for each volume is 38 μm² per μm³ and ε is −2.3 + 2.0i for the polarisation that absorbs most. The sphere's plasmon needs ε₁ near −3.5 and a small ε₂.", "From 1.04 eV to 1.53 eV, ε₁ is negative for one polarisation and positive for another, and that is the widest of several such stretches. But to count as hyperbolic it has to be larger in size than ε₂ in both, and no such range is 0.05 eV wide. Within that stretch it comes nearest at 1.10 eV, where ε is −2.5 + 3.5i across c and 1.8 + 2.4i along c.", "The remaining notes are on the crystal's structure and ground state.", "r²SCAN puts the filled 5f levels of americium too high and the empty ones too low, which can close a gap, and then makes its magnetic order unreliable. Such salts are usually insulators, so the real crystal may well have a gap.", "Spin–orbit coupling takes the ground state's density of states at the Fermi level from 0.39 to 0.58 per eV per atom. So large a change may come from a sharp peak, and is then unreliable."]}, "run_times": {"this_property": ["r²SCAN single point with independent-particle optics (8 atoms, 864 k-points, 61 empty bands, k·p interpolation between the k-points, spin-polarised): 78 min on 4 vCPUs (Intel Xeon)."]}}